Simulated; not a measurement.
{"formula": "RbLiMg(BH4)4", "space_group": "Aea2", "property": "relaxed structure and formation energy", "method": {"name": "r²SCAN", "program": "dft", "known_error": "On compounds other than oxides and halides in our tests, it missed measured formation enthalpies by 0.06 eV per atom and volumes by 1.6% on average. Its competing phases and elements may have used any of our builds. Put on one zero, their energies agreed within 0.13 meV per atom in nine of ten, but about one magnetic run in fifty ended in another state."}, "notes": ["A learned potential took the relaxation's first steps, and DFT finished it. No distortion of lower symmetry was looked for, except any that an order of spins or orbitals brings, so the crystal may be unstable against one.", "The hull is built from a list of measured and predicted phases of these elements, in the same method. Most of those were relaxed by a learned potential and then loosely by DFT, which in a few left the potential's cell as it was.", "The formation energy leaves out zero-point energy, which matters with so much hydrogen.", "A label such as B1 counts that element's sites, in the structure's order.", "The gap in r²SCAN is typically 20 to 30% too narrow, by our tests."], "structure": {"cell": {"a": 8.125, "b": 9.374, "c": 12.339}, "sites": [["Rb", "4a", 0, 0, -0.0001], ["Li", "4a", 0, 0, 0.3568], ["Mg", "4a", 0, 0, 0.6415], ["B", "8b", 0.1065, 0.1669, 0.5054], ["B", "8b", 0.2444, 0.4976, 0.2531], ["H", "8b", 0.019, 0.1971, 0.5837], ["H", "8b", 0.0249, 0.1888, 0.4244], ["H", "8b", 0.1309, 0.0822, 0.768], ["H", "8b", 0.137, 0.0679, 0.2258], ["H", "8b", 0.1481, 0.0411, 0.5084], ["H", "8b", 0.2148, 0.4099, 0.1817], ["H", "8b", 0.2281, 0.2402, 0.5085], ["H", "8b", 0.2347, 0.4293, 0.8354]], "relaxed_in": "r²SCAN", "before_relaxation": {"source": "a calculated one from the Alexandria database", "space_group": "Aea2", "cell": {"a": 8.139, "b": 9.448, "c": 12.341}, "sites": [["Rb", "4a", 0, 0, 0], ["Li", "4a", 0, 0, 0.3559], ["Mg", "4a", 0, 0, 0.6425], ["B", "8b", 0.1007, 0.1674, 0.5053], ["B", "8b", 0.2449, 0.4981, 0.2533], ["H", "8b", 0.0141, 0.1969, 0.5846], ["H", "8b", 0.0181, 0.1884, 0.4242], ["H", "8b", 0.1313, 0.0826, 0.7683], ["H", "8b", 0.1362, 0.0682, 0.2259], ["H", "8b", 0.1476, 0.0433, 0.508], ["H", "8b", 0.2162, 0.4104, 0.1814], ["H", "8b", 0.2218, 0.2425, 0.5077], ["H", "8b", 0.2351, 0.4295, 0.8359]]}}, "values": {"formation_energy_eV_per_atom": -0.344, "energy_above_hull_meV_per_atom": 0, "cohesive_energy_eV_per_atom": 3.22, "band_gap_eV": 6.96, "gap_is_direct": false, "least_direct_gap_eV": 7.02, "density_g_per_cm3": 1.24, "volume_Å3_per_atom": 10.21, "magnetic_order": "none", "dimensions_of_bonding": 3, "is_polar": true, "nearest_neighbours_Å": {"B–H": 1.2, "Li–H": 1.97, "Mg–H": 1.99, "Rb–H": 2.89}, "neighbours": {"Rb": "18 H at 2.89 to 3.33 Å", "Li": "8 H at 1.97 to 2.26 Å", "Mg": "8 H at 1.99 to 2.07 Å", "B1 and B2": "4 H at 1.20 to 1.23 Å", "H1, H3 and H6": "1 B at 1.23 Å, 1 Mg at 1.99 to 2.04 Å and 1 Rb at 3.03 to 3.33 Å", "H2, H4 and H8": "1 B at 1.21 to 1.22 Å, 1 Li at 1.97 to 2.06 Å and 1 Rb at 3.03 to 3.07 Å", "H5": "1 B at 1.23 Å, 1 Mg at 2.07 Å, 1 Li at 2.26 Å and 1 Rb at 2.89 Å", "H7": "1 B at 1.20 Å and 2 Rb at 3.06 and 3.16 Å"}, "shortest_distances_of_other_pairs_Å": {"Li–B": 2.44, "Rb–B": 3.24, "Li–Mg": 3.51}, "lowest_mixture_of_other_formulas": [{"formula": "RbLi(BH4)2", "space_group": "Pnma", "share_of_atoms": 0.522, "formation_energy_eV_per_atom": -0.419, "structure_is_by_analogy": true}, {"formula": "Mg(BH4)2", "space_group": "I-4m2", "share_of_atoms": 0.478, "formation_energy_eV_per_atom": -0.252, "structure_is_from": "the Materials Project"}], "energy_above_that_mixture_meV_per_atom": -5}, "notes_on_the_results": {"notes": ["Through its 8 H, Li shares edges with 1 Mg and 4 B. Through its 8 H, Mg shares edges with 1 Li and 4 B. Through its 4 H, each B shares edges with 1 Li and 1 Mg. That count leaves out Rb.", "The formation energy is relative to bcc Rb, bcc Li, hcp Mg, α-rhombohedral B and H₂ molecules.", "Another structure of this formula, one from the Materials Project in space group Aea2 too, is level with the crystal, and has nearly the same volume.", "No moments survive from a start with parallel spins.", "The band gap is indirect, from Γ to the zone-boundary point k = (0, 0, 1). The least direct gap lies at the zone-boundary point k = (0, 0, 1). Here k is in the reciprocal axes of the conventional cell."]}, "run_times": {"relaxation_and_ground_state": ["The learned potential PET-MAD, first guess at the structure, which DFT may not use (46 atoms): 13 s on 4 vCPUs (Intel Xeon).", "r²SCAN single point, 2 runs (46 atoms): 6 s (3×3×3 k-mesh, spin-polarised) and 15 s (105 k-points) on 16 vCPUs (AMD EPYC).", "r²SCAN relaxation (46 atoms, 3×3×3 k-mesh, 6 steps): 7 s on 16 vCPUs (AMD EPYC).", "r²SCAN single point with band energies, 2 runs (46 atoms, 3×3×3 k-mesh): 5 s (bands at 8 k-points) and 9 s (bands at 33 k-points) on 16 vCPUs (AMD EPYC).", "Together these used 12 vCPU-minutes."]}}